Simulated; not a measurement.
{"material": "amorphous Si₂N₂O", "defect": "Hf in place of Si", "method": "These results are calculated by density functional theory, in the hybrid HSE06 unless a key names another functional. The film is modelled by 6 periodic cells, with no surface, which were chosen from 32 for a low energy, a wide gap and few dangling bonds. First the learned potential PET-MAD-S 1.6 quenched 1 from the melt at about 60 K/ps, with springs to keep hot anions from pairing; learned NEP potentials quenched 5 from the melt at about 4 K/ps and a chosen density, with springs against gas molecules, and the learned PET-MAD-S 1.6 annealed those. r²SCAN then aged each by keeping whichever of over 100 local disturbances lowered it, and r²SCAN+rVV10 relaxed it to zero stress. Plain r²SCAN then relaxed its atoms once more. Each site is a random Si atom of a cell. The film only relaxes about the defect, and isn't melted or annealed with it, so an impurity that was there during growth may be bonded otherwise. Our plane-wave PAW DFT code relaxed each charge at fixed volume and spin, first in r²SCAN (500 eV) from distorted starts and from the neighbouring charges' structures, and then in HSE06 (450 eV) from the best of those, at the k-point (¼, ¼, ¼), with Γ too for the band edges. Spin–orbit coupling and zero-point motion are left out. Charged cells have Kumagai and Oba's correction, and vertical levels that of Gake et al., both in our own code, with the film's dielectric constants from perturbation theory in r²SCAN, at Γ in one to three of its cells.", "known_error": "In our tests, mostly on vacancies, H and main-group guests in oxides and nitrides, a site's thermodynamic level in HSE06 moved by 0.05 eV in VASP at the same structures (root mean square), by 0.2 in a cell four times as large, and by 0.2 with 60% more starts, which moved a mean of six sites by 0.1. Most hardly moved, and a few by 1 eV or more. Those starts moved HSE06's vertical levels by 0.4 eV, and formation energies in both HSE06 and r²SCAN by 0.2, apart from two sites in Si₃N₄. Where we compared them, HSE06's gaps of such cells lay from about 1.5 eV under measured ones (SiO₂ and AlN) to about 1 over (Nb₂O₅), so whether a level near an edge is in a real film's gap isn't settled.", "check_against_measurements": "We found no measured level of an identified defect in an amorphous nitride. In HSE06, eleven vertical levels in amorphous oxides were 0.9 eV from measured absorption, photoemission and detrapping energies (root mean square), which misses our bar of 0.6, though an absorption also has the attraction that these leave out. The error in a change was 1.2 eV, against 2.1 for predicting none. HSE06's thermodynamic levels in two silicate glasses failed against redox potentials in melts: under 80% of pairs were in order, and changes were worse than predicting none. A melt compensates each charge and these cells don't, and the errors follow the defect's charge, by about 1 eV for each unit.", "definitions": "A level is the Fermi level at which two relaxed charges are equal in energy, whatever barrier lies between them. A vertical level keeps the atoms of its first charge, and has no attraction between electron and hole. Each method's edges are its own highest filled and lowest empty levels of the same cell with nothing added. They can be tail states, and they and the film's own traps can lie on the miscoordinated atoms that a fast quench leaves. U is the level at which a charge gains an electron less that at which it loses one. It is given only at sites where every carrier is on or beside the defect, and the spin on the Hf changes in both steps with no bond between anions made or broken, so its mean needn't be the difference of the mean levels. A carrier counts as spread if under about half of it lies in a sphere of 15 atoms' volume. So small a cell can't hold a shallow, hydrogen-like state. A state with no unpaired electron is spin-restricted. Each method has its own state of each charge, which is the lowest that it found, except that one with a spread carrier has to be 0.7 eV lower to count, and one with a carrier trapped elsewhere 0.5 eV. Charges that weren't tried can be lower, as the film itself can trap further carriers. A bond is any contact within 0.45 Å of the covalent radii's sum that no third atom bridges at over 80°. Formation energies have the Fermi level at the method's own valence edge, and exchange atoms with hcp Hf and Si. They leave out what the glass itself gained, where undoing the defect shows a gain. If the Hf held all the change, its formal valence would be the charge plus 4.", "charges_tried": ["+1", "0", "−1"], "sites": 6, "levels": [{"charges": "+1/0", "above_valence_edge_in_hse06_ev": {"mean": 0.43, "standard_deviation": 0.31, "sites": 6}, "below_conduction_edge_in_hse06_ev": {"mean": 4.25, "standard_deviation": 0.47, "sites": 6}, "above_valence_edge_by_site_in_hse06_ev": [0.25, 0.16, 0.39, 0.42, 0.35, 1.04], "above_valence_edge_in_r2scan_ev": {"mean": -0.1, "standard_deviation": 0.28, "sites": 6}, "notes_on_hse06": ["At all 6 sites a carrier lies mainly on the film's atoms beyond the defect's first neighbours at charge +1, in a trap that the film has anyway or that the defect made."]}, {"charges": "0/−1", "above_valence_edge_in_hse06_ev": {"mean": 3.87, "standard_deviation": 0.68, "sites": 6}, "below_conduction_edge_in_hse06_ev": {"mean": 0.82, "standard_deviation": 0.61, "sites": 6}, "above_valence_edge_by_site_in_hse06_ev": [4.03, 4.36, 3.2, 4.18, 4.57, 2.86], "above_valence_edge_where_all_carriers_are_on_or_beside_the_defect_in_hse06_ev": {"mean": 4.08, "standard_deviation": 0.61, "sites": 4}, "above_valence_edge_in_r2scan_ev": {"mean": 3.14, "standard_deviation": 0.7, "sites": 6}, "notes_on_hse06": ["At 2 of the 6 sites a carrier lies mainly on the film's atoms beyond the defect's first neighbours at charge −1, in a trap that the film has anyway or that the defect made."]}], "vertical_levels": [{"from_charge": "0", "to_charge": "−1", "above_valence_edge_in_hse06_ev": {"mean": 4.56, "standard_deviation": 0.45, "sites": 3}, "below_conduction_edge_in_hse06_ev": {"mean": -0.01, "standard_deviation": 0.52, "sites": 3}, "above_valence_edge_by_site_in_hse06_ev": [null, null, 4.68, 4.93, null, 4.06], "notes_on_hse06": ["At 3 of the 6 sites there is no value, as a carrier lay away from the defect, the orbital nearest the gap wasn't the defect's, the changed state wasn't found on it, or a calculation failed. The mean leaves such sites out.", "At 2 of the 6 sites it lies within the conduction band."]}, {"from_charge": "−1", "to_charge": "0", "above_valence_edge_in_hse06_ev": {"mean": 2.51, "standard_deviation": 1.06, "sites": 4}, "below_conduction_edge_in_hse06_ev": {"mean": 2.07, "standard_deviation": 0.83, "sites": 4}, "above_valence_edge_by_site_in_hse06_ev": [null, 3.0, 0.98, 3.38, 2.7, null], "notes_on_hse06": ["At 2 of the 6 sites there is no value, as a carrier lay away from the defect, the orbital nearest the gap wasn't the defect's, the changed state wasn't found on it, or a calculation failed. The mean leaves such sites out."]}], "states_in_hse06": [{"charge": "+1", "sites_by_where_its_carriers_lie": {"some trapped elsewhere in the film": 6}, "sites_where_it_is_the_lowest_of_the_charges_tried_somewhere_in_the_gap": 6, "sites_by_unpaired_electrons": {"1": 6}, "sites_by_element_with_most_spin": {"N": 6}, "spin_on_the_added_Hf_where_the_state_has_unpaired_electrons": {"mean": 0.0, "standard_deviation": 0.0, "sites": 6}, "bonds_of_the_added_Hf": {"N": {"mean_number": 2.7, "mean_length_angstrom": 2.09}, "O": {"mean_number": 2.0, "mean_length_angstrom": 2.06}}, "formation_energy_in_r2scan_ev": {"mean": -0.68, "standard_deviation": 0.88, "sites": 6}}, {"charge": "0", "sites_where_it_is_the_lowest_of_the_charges_tried_somewhere_in_the_gap": 6, "sites_by_unpaired_electrons": {"0": 6}, "bonds_of_the_added_Hf": {"N": {"mean_number": 2.7, "mean_length_angstrom": 2.08}, "O": {"mean_number": 2.0, "mean_length_angstrom": 2.06}}, "formation_energy_in_r2scan_ev": {"mean": -0.77, "standard_deviation": 0.64, "sites": 6}}, {"charge": "−1", "sites_by_where_its_carriers_lie": {"on or beside the defect": 4, "some trapped elsewhere in the film": 2}, "sites_where_it_is_the_lowest_of_the_charges_tried_somewhere_in_the_gap": 6, "sites_by_unpaired_electrons": {"1": 6}, "sites_by_element_with_most_spin": {"Si": 4, "Hf": 2}, "the_guests_spin_and_bonds_are_of": "the 4 of these sites with no carrier elsewhere", "spin_on_the_added_Hf_where_the_state_has_unpaired_electrons": {"mean": 0.36, "standard_deviation": 0.14, "sites": 4}, "bonds_of_the_added_Hf": {"N": {"mean_number": 3.0, "mean_length_angstrom": 2.17}, "O": {"mean_number": 1.8, "mean_length_angstrom": 2.08}}, "formation_energy_in_r2scan_ev": {"mean": 2.37, "standard_deviation": 1.17, "sites": 6}}], "film": {"cells": 6, "atoms_in_a_cell": {"N": 44, "O": 22, "Si": 44}, "atoms_of_all_its_cells_by_number_of_bonds_in_r2scan": {"N": {"2": 3, "3": 257, "4": 4}, "O": {"2": 128, "3": 4}, "Si": {"4": 259, "5": 5}}, "density_in_r2scan_rvv10_g_per_cm3": 2.84, "static_dielectric_constant_in_r2scan": 6.31, "electronic_dielectric_constant_in_r2scan": 3.33, "gap_in_hse06_ev": 4.68, "gap_in_r2scan_ev": 3.73, "cells_found_to_trap_one_hole_stably_with_nothing_added_in_hse06": "6 of 6", "level_of_that_hole_above_valence_edge_in_hse06_ev": {"mean": 0.44, "standard_deviation": 0.3, "sites": 6}, "cells_found_to_trap_one_electron_stably_with_nothing_added_in_hse06": "6 of 6", "level_of_that_electron_above_valence_edge_in_hse06_ev": {"mean": 3.75, "standard_deviation": 0.5, "sites": 6}}, "run_times": ["a batch of r²SCAN relaxations in our DFT code, 64 runs (110 atoms): 11 to 900 s each on 16 vCPUs (AMD EPYC, Intel Xeon).", "a batch of r²SCAN single points in our DFT code, 6 runs (110 atoms): 8 to 13 s each on 16 vCPUs (AMD EPYC).", "a batch of HSE06 relaxations in our DFT code, 31 runs (110 atoms): 47 to 1,457 s each on 16 vCPUs (AMD EPYC).", "a batch of HSE06 single points in our DFT code, 11 runs (110 atoms): 23 to 290 s each on 16 vCPUs (AMD EPYC)."]}